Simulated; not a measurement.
{"material": "amorphous SiO₂/largely crystalline HfO₂ with an oxide layer of 50% Ba and 50% Ga", "family": "dipole layers between amorphous silica and largely crystalline hafnia", "design": {"dopant": "Ga", "codopant": "Ba", "share": 50}, "added_cations_1e14_per_cm2": {"Ba": 3.63, "Ga": 3.63}, "method": "Learned potentials made this structure. NEP89 quenched the two films, and PET-MAD relaxed them, and then, with every mass set to 25 u, melted the middle of the stack at 5000 K, held it at 3200 K for 4.5 ps, cooled it to 1400 K in 9 ps and then to 100 K, and relaxed it. r²SCAN at 500 eV (PAW, Γ point, dipole correction) then relaxed it for up to 12 steps, towards 0.12 eV/Å. Atoms tagged 0 stayed where the potentials put them, and those tagged 2 moved as one body. The undoped stacks' and crystalline oxides' values were calculated beforehand in the DFT code, with the same PAW files. A threshold shift is the vacuum step of a blank, which is the same stack with a layer of HfO₂, less this stack's.", "check_against_measurements": "This method missed its check: for six elements, differences between mean shifts were 0.32 V off, where 0.25 was allowed and predicting no change gives 0.44. That supports a large change's direction, and not its size. The other quantities are unchecked. No measured shift was compared for Ba. No measured shift was compared for Ga.", "limits": "There is no silicon channel, gate metal or fixed charge, and the layer was put at the interface by hand. The potentials have no explicit long-range electrostatics. PET-MAD's energies favour large dipoles more than r²SCAN's do, so it probably exaggerates differences between layers. The slab's free faces can set its gap. The melt's height is fixed by an assumed volume for each oxide, which the added thickness mostly repeats.", "note": "This is one small glass. Its step scatters from glass to glass by 0.6 to 1.2 V, depending on the layer, so only the mean of many is a prediction. A state's shares are as the DFT code divides it among the atoms, and another division would give other shares.", "zero_of_the_shifts": "The blank only adds HfO₂ to HfO₂, which should shift nothing, yet its vacuum step lies 0.26 ± 0.05 V from that of the stack with no layer, for an unknown cause. So the zero of these shifts is unsure by about that much, and those from the blank were mostly more negative than the measured ones.", "threshold_shift_of_all_cells_V": {"mean": -0.695, "standard_error": 0.082, "cells": 128, "mean_from_the_stack_with_no_layer": -0.43}, "r2SCAN": {"vacuum_step_hafnia_less_silica_eV": -0.708, "slab_gap_eV": 3.766, "highest_filled_state_shares": {"O": 0.95, "Si": 0.0, "Hf": 0.05, "Ga": 0.0, "Ba": 0.0}, "lowest_empty_state_shares": {"O": 0.55, "Si": 0.01, "Hf": 0.07, "Ga": 0.3, "Ba": 0.06}, "threshold_shift_V": -1.291, "largest_force_left_eV_per_angstrom": 0.087, "dopants": {"Ba": {"effective_coordination_number": 5.13, "oxygen_bond_angstrom": 2.718, "share_of_its_oxygens_on_Si": 0.5, "share_of_its_oxygens_on_Hf": 0.5}, "Ga": {"effective_coordination_number": 3.7, "oxygen_bond_angstrom": 1.831, "share_of_its_oxygens_on_Si": 0.08, "share_of_its_oxygens_on_Hf": 0.77}}, "Si_O_Si_bridges": 44, "oxygens_on_one_Si": 8, "O_O_bonds": 0}, "HSE06_on_that_structure": {"vacuum_step_hafnia_less_silica_eV": -0.765, "slab_gap_eV": 4.782}, "structure_from_the_learned_potentials": {"cell_angstrom": [10.5, 10.5, 29.0], "elements": "O O O O Si O O Si O O O Si O O Si O O Si O O O O O O O O O O Si O Si O Si O O Si O Si O O O O Si O Si O O Si O O Si Si Si O O Si O O O O O Si Si O Si Si O Si Si Si O O O O O O O O O O O Hf Hf O Hf Hf O O O O O O O O O O O O O Hf O Hf O Hf O O O Hf O O O O Hf O O O O O Hf O Hf O Hf Hf Hf Hf Hf Hf Hf Hf O O O Hf Hf O O Hf O O O Hf O Hf O O Ga Ba O Ba Ga Ga O O Ba O Ba Ga O O O O", "tags": "101111010100111100110011010010011000100010010101010101110000000101001001112111112221212111222121222222121211122211112212112111112122122222221112111111111111111111", "positions_angstrom": [[0.988, 1.997, 9.725], [8.316, 8.392, 5.363], [4.771, 3.94, 11.627], [1.238, 10.455, 12.51], [2.483, 5.222, 15.71], [2.928, 4.792, 14.129], [6.318, 6.711, 5.184], [4.912, 2.299, 11.622], [1.421, 1.264, 5.438], [6.773, 0.427, 9.926], [6.534, 1.057, 5.863], [5.37, 5.598, 5.876], [4.633, 9.347, 10.277], [4.465, 5.079, 9.407], [8.654, 8.758, 11.372], [0.392, 3.189, 11.958], [9.181, 1.003, 5.504], [1.27, 0.757, 8.735], [8.04, 10.101, 12.117], [9.052, 1.55, 11.017], [0.269, 9.429, 5.639], [5.67, 9.144, 5.671], [7.944, 7.492, 12.042], [3.297, 7.415, 9.075], [2.613, 5.385, 7.479], [6.762, 5.408, 10.973], [7.86, 4.992, 8.04], [8.038, 2.604, 7.221], [5.168, 5.313, 10.846], [3.978, 0.631, 5.639], [2.709, 4.539, 6.095], [9.166, 6.02, 10.166], [3.749, 8.004, 10.528], [3.137, 3.019, 6.392], [5.168, 0.045, 7.936], [8.206, 8.943, 8.263], [1.327, 9.972, 9.729], [0.126, 0.5, 6.022], [1.202, 4.577, 5.502], [2.591, 0.856, 7.808], [1.812, 1.769, 15.102], [9.595, 8.329, 7.684], [6.825, 8.054, 5.945], [4.506, 6.765, 11.327], [2.78, 1.459, 6.307], [4.526, 1.535, 10.211], [8.992, 4.563, 5.701], [8.2, 5.936, 11.559], [10.44, 6.802, 5.71], [3.857, 1.872, 12.742], [10.389, 5.257, 6.183], [1.186, 9.456, 11.293], [3.793, 6.082, 8.32], [10.268, 8.612, 11.4], [9.44, 3.565, 9.633], [7.569, 0.918, 11.23], [3.939, 5.173, 5.207], [8.042, 10.459, 7.697], [7.034, 8.044, 7.574], [0.086, 0.824, 7.634], [4.993, 6.322, 7.276], [9.786, 8.22, 6.069], [7.77, 4.099, 6.69], [8.203, 8.828, 9.834], [9.235, 4.966, 8.91], [5.211, 0.202, 9.542], [6.305, 4.276, 6.032], [5.329, 0.082, 6.313], [10.279, 2.619, 10.615], [7.97, 1.132, 6.586], [10.423, 5.112, 7.818], [2.402, 8.308, 11.396], [0.856, 5.115, 15.692], [9.982, 3.531, 20.218], [5.826, 7.058, 23.762], [7.922, 1.787, 18.102], [4.744, 3.592, 20.173], [7.31, 3.518, 19.986], [4.773, 0.018, 19.865], [4.73, 7.019, 20.167], [8.589, 1.807, 22.0], [1.869, 8.804, 23.388], [4.455, 0.055, 22.289], [4.127, 10.423, 16.79], [9.703, 3.557, 22.289], [6.146, 5.272, 19.699], [5.867, 5.302, 21.806], [2.039, 7.07, 19.965], [10.194, 8.628, 18.167], [2.307, 5.296, 18.272], [8.268, 7.053, 23.814], [3.016, 0.055, 23.813], [3.34, 5.305, 22.0], [0.037, 2.56, 18.018], [0.576, 7.057, 23.76], [2.066, 3.521, 19.985], [5.826, 3.554, 23.764], [0.619, 8.803, 21.803], [3.017, 3.554, 23.816], [1.868, 5.304, 23.388], [8.268, 0.054, 23.812], [7.121, 8.804, 23.389], [6.496, 1.892, 11.985], [1.869, 1.802, 23.388], [10.031, 5.317, 18.28], [0.617, 5.305, 21.802], [2.482, 8.816, 18.168], [0.974, 8.775, 19.7], [4.831, 5.274, 18.157], [3.34, 1.806, 22.0], [8.591, 8.804, 21.999], [8.588, 5.306, 21.998], [8.827, 7.025, 18.392], [7.304, 10.482, 19.778], [10.007, 7.051, 20.172], [3.156, 3.842, 16.373], [8.268, 3.556, 23.816], [5.867, 1.797, 21.806], [3.502, 7.0, 18.445], [0.616, 1.796, 21.804], [3.506, 3.636, 18.499], [5.159, 8.079, 17.905], [7.12, 1.803, 23.39], [6.173, 8.72, 19.523], [3.369, 2.835, 14.406], [0.903, 5.328, 19.738], [0.976, 1.844, 19.757], [8.789, 3.627, 18.568], [4.454, 3.556, 22.292], [6.322, 1.735, 19.689], [3.017, 7.054, 23.814], [5.868, 8.802, 21.806], [2.45, 1.691, 18.078], [9.705, 0.056, 22.287], [7.12, 5.304, 23.39], [3.34, 8.805, 21.999], [0.576, 3.557, 23.758], [4.455, 7.057, 22.289], [5.827, 0.056, 23.762], [0.576, 0.055, 23.76], [9.99, 0.172, 19.94], [8.905, 10.404, 18.235], [7.679, 8.809, 17.971], [9.705, 7.055, 22.287], [5.167, 2.398, 15.099], [3.187, 6.626, 16.17], [3.383, 10.461, 18.581], [0.965, 5.752, 12.339], [7.51, 5.195, 18.071], [6.135, 6.443, 16.088], [10.181, 6.482, 15.356], [5.023, 1.404, 16.531], [7.303, 7.03, 19.821], [0.568, 7.505, 14.234], [2.019, 9.13, 15.448], [8.718, 6.8, 16.277], [10.106, 1.392, 13.639], [1.022, 1.668, 16.758], [10.26, 0.332, 16.575], [5.18, 2.281, 18.082], [8.934, 5.207, 12.743], [2.008, 0.068, 19.958]]}, "structure_after_r2SCAN": {"cell_angstrom": [10.5, 10.5, 29.0], "elements": "O O O O Si O O Si O O O Si O O Si O O Si O O O O O O O O O O Si O Si O Si O O Si O Si O O O O Si O Si O O Si O O Si Si Si O O Si O O O O O Si Si O Si Si O Si Si Si O O O O O O O O O O O Hf Hf O Hf Hf O O O O O O O O O O O O O Hf O Hf O Hf O O O Hf O O O O Hf O O O O O Hf O Hf O Hf Hf Hf Hf Hf Hf Hf Hf O O O Hf Hf O O Hf O O O Hf O Hf O O Ga Ba O Ba Ga Ga O O Ba O Ba Ga O O O O", "tags": "101111010100111100110011010010011000100010010101010101110000000101001001112111112221212111222121222222121211122211112212112111112122122222221112111111111111111111", "positions_angstrom": [[0.978, 2.001, 9.712], [8.316, 8.392, 5.363], [4.833, 3.951, 11.623], [1.246, 10.43, 12.503], [2.54, 5.185, 15.592], [2.941, 4.753, 14.002], [6.318, 6.711, 5.184], [4.924, 2.31, 11.569], [1.421, 1.264, 5.438], [6.77, 0.388, 9.922], [6.534, 1.057, 5.863], [5.37, 5.598, 5.876], [4.601, 9.378, 10.284], [4.43, 5.07, 9.41], [8.652, 8.752, 11.364], [0.373, 3.116, 11.996], [9.181, 1.003, 5.504], [1.27, 0.757, 8.735], [8.026, 10.086, 12.116], [9.05, 1.507, 10.972], [0.269, 9.429, 5.639], [5.67, 9.144, 5.671], [7.948, 7.48, 12.021], [3.318, 7.429, 9.057], [2.613, 5.385, 7.479], [6.762, 5.454, 10.872], [7.86, 4.992, 8.04], [8.038, 2.604, 7.221], [5.168, 5.327, 10.828], [3.978, 0.631, 5.639], [2.709, 4.539, 6.095], [9.173, 6.062, 10.12], [3.745, 8.014, 10.518], [3.137, 3.019, 6.392], [5.168, 0.045, 7.936], [8.206, 8.943, 8.263], [1.322, 9.971, 9.723], [0.126, 0.5, 6.022], [1.202, 4.577, 5.502], [2.591, 0.856, 7.808], [1.835, 1.705, 15.001], [9.595, 8.329, 7.684], [6.825, 8.054, 5.945], [4.519, 6.784, 11.313], [2.78, 1.459, 6.307], [4.564, 1.589, 10.13], [8.992, 4.563, 5.701], [8.195, 5.937, 11.494], [10.44, 6.802, 5.71], [3.819, 1.849, 12.615], [10.389, 5.257, 6.183], [1.183, 9.44, 11.284], [3.793, 6.082, 8.32], [10.261, 8.61, 11.381], [9.449, 3.589, 9.672], [7.566, 0.901, 11.215], [3.939, 5.173, 5.207], [8.042, 10.459, 7.697], [7.034, 8.044, 7.574], [0.086, 0.824, 7.634], [4.993, 6.322, 7.276], [9.786, 8.22, 6.069], [7.77, 4.099, 6.69], [8.198, 8.822, 9.829], [9.235, 4.966, 8.91], [5.208, 0.212, 9.536], [6.305, 4.276, 6.032], [5.329, 0.082, 6.313], [10.272, 2.596, 10.63], [7.97, 1.132, 6.586], [10.423, 5.112, 7.818], [2.389, 8.285, 11.374], [0.91, 5.087, 15.591], [10.051, 3.48, 20.093], [5.899, 7.006, 23.64], [7.973, 1.74, 17.962], [4.813, 3.534, 20.043], [7.377, 3.462, 19.873], [4.835, -0.032, 19.719], [4.787, 6.97, 20.044], [8.662, 1.754, 21.878], [1.942, 8.751, 23.266], [4.528, 0.003, 22.167], [4.186, 10.374, 16.656], [9.776, 3.504, 22.167], [6.203, 5.221, 19.585], [5.94, 5.249, 21.684], [2.094, 7.026, 19.835], [10.239, 8.587, 18.057], [2.357, 5.244, 18.14], [8.341, 7.0, 23.692], [3.089, 0.002, 23.691], [3.413, 5.253, 21.879], [0.097, 2.515, 17.9], [0.648, 7.004, 23.638], [2.136, 3.467, 19.858], [5.899, 3.502, 23.642], [0.691, 8.75, 21.681], [3.09, 3.502, 23.694], [1.941, 5.252, 23.266], [8.34, 0.002, 23.69], [7.194, 8.751, 23.268], [6.494, 1.88, 11.958], [1.942, 1.75, 23.266], [10.082, 5.27, 18.158], [0.69, 5.253, 21.68], [2.525, 8.771, 18.029], [1.034, 8.734, 19.582], [4.882, 5.232, 18.042], [3.412, 1.754, 21.878], [8.664, 8.752, 21.877], [8.661, 5.253, 21.876], [8.872, 6.982, 18.305], [7.372, 10.444, 19.663], [10.072, 7.0, 20.05], [3.216, 3.805, 16.243], [8.34, 3.504, 23.694], [5.94, 1.744, 21.684], [3.551, 6.954, 18.332], [0.689, 1.743, 21.682], [3.569, 3.594, 18.378], [5.206, 8.039, 17.791], [7.192, 1.75, 23.268], [6.225, 8.679, 19.408], [3.364, 2.792, 14.302], [0.961, 5.274, 19.613], [1.043, 1.794, 19.646], [8.843, 3.577, 18.458], [4.527, 3.503, 22.17], [6.381, 1.694, 19.562], [3.09, 7.002, 23.692], [5.94, 8.75, 21.684], [2.51, 1.634, 17.947], [9.778, 0.003, 22.165], [7.192, 5.252, 23.268], [3.412, 8.752, 21.877], [0.649, 3.504, 23.636], [4.528, 7.004, 22.167], [5.9, 0.003, 23.64], [0.648, 0.002, 23.638], [10.058, 0.127, 19.814], [8.951, 10.346, 18.132], [7.719, 8.766, 17.864], [9.778, 7.003, 22.165], [5.176, 2.317, 14.937], [3.25, 6.582, 16.042], [3.44, 10.402, 18.442], [0.948, 5.695, 12.311], [7.561, 5.148, 17.967], [6.18, 6.406, 16.012], [10.255, 6.477, 15.34], [5.068, 1.364, 16.402], [7.355, 6.984, 19.715], [0.593, 7.481, 14.164], [2.119, 9.115, 15.28], [8.761, 6.778, 16.192], [10.054, 1.307, 13.672], [1.069, 1.593, 16.665], [10.279, 0.291, 16.438], [5.243, 2.251, 17.941], [8.9, 5.15, 12.65], [2.083, 0.022, 19.84]]}, "run_times": ["melt and quench of 2 cells with the learned potential PET-MAD, 64 runs (162 atoms): 2,363 to 5,085 s each on 4 vCPUs (AMD EPYC, Intel Xeon).", "r²SCAN relaxation, 128 runs (162 atoms): 105 to 721 s each on 16 vCPUs (AMD EPYC, Intel Xeon).", "HSE06 single point, 4 runs (162 atoms): 420 to 1,134 s each on 16 vCPUs (AMD EPYC, Intel Xeon)."]}